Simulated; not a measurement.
{"material": "Hf0.5Zr0.5O2 with Mn on 3.12% of the cation sites and compensating vacancies on 1.56% of the O sites, stress-free", "wanted": "its permittivity, stiffness and piezoelectric constants", "series": ["Hf0.5Zr0.5O2 with 1 X on cation sites and 1 anion vacancy, in a cell of 32 formula units, stress-free: the element X changes", "Fluorite oxides with 1 Mn on cation sites and 1 anion vacancy, in a cell of 32 formula units, stress-free: the host changes", "Hf0.5Zr0.5O2 with n Mn on cation sites and n anion vacancies, in a cell of 32 formula units, stress-free: the number n changes"], "method": "Plane-wave PAW DFT in our DFT code, at 0 K, in a neutral periodic cell of 32 formula units, Zr16Hf15MnO63, with a smooth cutoff centred at 570 eV (510 in HSE06). Structures were searched with the learned potential PET-MAD, and relaxed on the forces of r²SCAN+rVV10. The cations are in one fixed quasi-random arrangement. Vacancies and guest anions are on the lowest sites that a search of each stress-free phase found. The search for the tetragonal phase leans against forms in which Hf and Zr lose their eighth bond, so such a form can lie lower. The cell's edges are relaxed and its angles held, but for the monoclinic one. The moments of Mn start high and parallel, and there is no Hubbard U. Values in r²SCAN, PBEsol, LDA and HSE06 are each relaxed again in that functional, on its own lattice. Gaps are between the last filled and the first empty level on four k-points that include Γ, after a search for lower electronic states. Optical permittivities and Born charges are by perturbation theory, on k-points that our DFT code refines. The ions' harmonic response, the stiffness and the Berry phases are by finite differences on the k-point (¼, ¼, ¼), and in HSE06 on those four points.", "definitions": "Permittivities are relative and at fixed strain, stiffnesses are at fixed field, and piezoelectric constants are the proper ones. All are those of one domain, with no part from moving walls, hopping defects or a change of phase. Axes 1, 2 and 3 are x, y and z, which lie along or near each cell's a, b and c. In the polar phase a is the long axis, and c points along the polarisation as counted from the fluorite structure. The tetragonal phase has a cell like the fluorite's, and its fourfold axis is that of its largest shift, which is usually a. d33f is along c, with the plane across it clamped. A mean is a third of the trace. The effective polar frequency is that at which one vibration with all the Born charges' strength would give the ions' part of the permittivity. The shifts are means along axis 3, for a field or a strain along it, and linearity is tested only there. Coordinations are Hoppe's effective ones.", "known_errors": ["Mean errors of r²SCAN+rVV10 against measurements at room temperature, with marks that were set beforehand: monoclinic and polar fluorites' static permittivity, 17% on 4 values (mark 25%); bulk yttria-stabilised zirconia's static permittivity, 21% on 4 values (mark 20%) and 44% on 1 change with doping, which misses; doped tetragonal and cubic films' static permittivity, 41% on 6 values (mark 25%), which misses; yttria-stabilised zirconia's optical permittivity, 9% on 1 value (mark 10%).", "For HfO2 and its alloys alone, the sizes were off by these amounts: static permittivity −31 to +145% (8 values).", "For ZrO2 and its alloys alone, the sizes were off by these amounts: static permittivity −11 to +27% (6 values); optical permittivity +9% (1 value).", "Laboratories differ by up to about half on these permittivities. Stiffnesses, piezoelectric constants, strained films and uncompensated vacancies weren't checked against measurements.", "Against denser k-meshes, in one or two doped cells, the semilocal permittivities, stiffnesses and e33 moved by 0.2% at most, and the shears' e by under 2%, but the one k-point splits tetragonal HfO2's two equal principal values by up to 6%.", "In 16 polar cells VASP, along our DFT code's patterns of shifts, differed on average by 2.9% in the ions' part of ε33, 3.7% in e33 and 0.6% in C33.", "In 3 doped hafnias, the standard deviation between two or three quasi-random arrangements was 0 to 2% in the monoclinic phase's mean static permittivity, 1 to 5% in the polar one's, 18 to 39% in the tetragonal one's and 7 to 43% in e33.", "In 5 doped zirconias, the standard deviation between two or three quasi-random arrangements was 0 to 1% in the monoclinic phase's mean static permittivity, 1 to 10% in the polar one's, 2 to 7% in the tetragonal one's and 3 to 32% in e33."], "phases": {"polar orthorhombic (Pca2₁)": {"mean_static_permittivity": {"r²SCAN+rVV10": 22.9, "r²SCAN": 23.6, "PBEsol": 24.3, "LDA": 22.9, "HSE06": 22.7}, "static_permittivity_11_22_33": {"r²SCAN+rVV10": [20.0, 24.2, 24.5], "r²SCAN": [20.4, 25.1, 25.2], "PBEsol": [21.2, 26.1, 25.5], "LDA": [20.1, 24.6, 24.1], "HSE06": [19.6, 24.0, 24.3]}, "mean_optical_permittivity": {"r²SCAN+rVV10": 4.89, "r²SCAN": 4.86, "PBEsol": 5.35, "LDA": 5.37, "HSE06": 4.52}, "e33_C_per_m2": {"r²SCAN+rVV10": -1.35, "r²SCAN": -1.2, "PBEsol": -1.3, "LDA": -1.48, "HSE06": -1.16}, "e31_C_per_m2": {"r²SCAN+rVV10": -1.41, "r²SCAN": -1.68, "PBEsol": -1.41, "LDA": -1.08, "HSE06": -1.72}, "e32_C_per_m2": {"r²SCAN+rVV10": -1.6, "r²SCAN": -1.59, "PBEsol": -1.54, "LDA": -1.5, "HSE06": -1.52}, "e15_C_per_m2": {"r²SCAN+rVV10": -0.21, "r²SCAN": -0.26, "PBEsol": -0.21, "LDA": -0.14, "HSE06": -0.28}, "e24_C_per_m2": {"r²SCAN+rVV10": 0.66, "r²SCAN": 0.65, "PBEsol": 0.7, "LDA": 0.73, "HSE06": 0.57}, "d33_pm_per_V": {"r²SCAN+rVV10": -2.0, "r²SCAN": -1.4, "PBEsol": -1.9, "LDA": -2.7, "HSE06": -1.3}, "d31_pm_per_V": {"r²SCAN+rVV10": -2.1, "r²SCAN": -3.4, "PBEsol": -2.3, "LDA": -0.8, "HSE06": -3.7}, "d32_pm_per_V": {"r²SCAN+rVV10": -2.7, "r²SCAN": -2.5, "PBEsol": -2.7, "LDA": -2.6, "HSE06": -2.2}, "d15_pm_per_V": {"r²SCAN+rVV10": -2.4, "r²SCAN": -3.3, "PBEsol": -2.7, "LDA": -1.6, "HSE06": -3.5}, "d24_pm_per_V": {"r²SCAN+rVV10": 7.7, "r²SCAN": 7.8, "PBEsol": 8.9, "LDA": 8.8, "HSE06": 6.5}, "d33f_pm_per_V": {"r²SCAN+rVV10": -3.51, "r²SCAN": -3.11, "PBEsol": -3.52, "LDA": -3.88, "HSE06": -2.93}, "C11_C22_C33_GPa": {"r²SCAN+rVV10": [377, 387, 385], "r²SCAN": [356, 386, 387], "PBEsol": [361, 370, 369], "LDA": [395, 389, 383], "HSE06": [352, 397, 398]}, "C23_C13_C12_GPa": {"r²SCAN+rVV10": [128, 115, 147], "r²SCAN": [127, 107, 137], "PBEsol": [125, 113, 142], "LDA": [134, 130, 162], "HSE06": [130, 104, 135]}, "C44_C55_C66_GPa": {"r²SCAN+rVV10": [86, 86, 122], "r²SCAN": [84, 80, 118], "PBEsol": [79, 80, 116], "LDA": [83, 88, 125], "HSE06": [87, 79, 118]}, "Hill_bulk_and_shear_moduli_GPa": {"r²SCAN+rVV10": [214, 107], "r²SCAN": [207, 105], "PBEsol": [207, 101], "LDA": [224, 107], "HSE06": [209, 106]}, "gap_eV": {"r²SCAN+rVV10": 2.12, "r²SCAN": 2.22, "PBEsol": 1.47, "LDA": 1.14, "HSE06": 3.81}, "lattice_constants_A": {"r²SCAN+rVV10": [5.245, 5.037, 5.077], "r²SCAN": [5.261, 5.05, 5.091], "PBEsol": [5.237, 5.032, 5.069], "LDA": [5.191, 4.994, 5.026], "HSE06": [5.252, 5.045, 5.085]}, "what_explains_them_in_r²SCAN+rVV10": {"volume_per_cation_site_A3": 33.53, "density_g_per_cm3": 8.046, "by_element": {"Mn": {"coordination": 5.5, "bond_A": 2.161, "bader_charge_e": 1.5, "mean_born_charge_e": 2.45, "shift_against_O_pm_per_MV_per_cm": 1.1, "shift_against_O_pm_per_percent_of_strain": -2.06}, "Hf": {"coordination": 6.7, "bond_A": 2.128, "bader_charge_e": 2.73, "mean_born_charge_e": 5.23, "shift_against_O_pm_per_MV_per_cm": 0.77, "shift_against_O_pm_per_percent_of_strain": -0.98}, "Zr": {"coordination": 6.7, "bond_A": 2.143, "bader_charge_e": 2.69, "mean_born_charge_e": 5.31, "shift_against_O_pm_per_MV_per_cm": 0.84, "shift_against_O_pm_per_percent_of_strain": -1.04}, "O": {"coordination": 3.4, "bond_A": 2.135, "bader_charge_e": -1.36, "mean_born_charge_e": -2.63}}, "largest_shear_stress_that_the_held_shape_leaves_GPa": 0.5, "anions'_mean_polar_shift_A": 0.276, "moment_muB": 5.0, "vacancies'_and_guest_anions'_sites": [{"what": "anion vacancy", "bonded_sites": ["Hf", "Mn", "Zr"], "nearest_dopant_A": 2.0}], "effective_polar_frequency_per_cm": 306, "ions'_part_of_the_permittivity_33": {"linear": 19.7, "between fields of ±1 MV/cm": 19.7}, "with_the_ions_clamped": {"e33_C_per_m2": 0.61, "C33_GPa": 430}, "ions'_part_of_e33_C_per_m2": {"linear": -1.96, "between strains of ±0.5%": -1.96}}}, "tetragonal (P4₂/nmc)": {"mean_static_permittivity": {"r²SCAN+rVV10": 60.4, "r²SCAN": 68.8, "PBEsol": 67.7, "LDA": 45.4, "HSE06": 63.6}, "static_permittivity's_principal_values": {"r²SCAN+rVV10": [18.9, 71.8, 90.5], "r²SCAN": [19.1, 88.9, 98.5], "PBEsol": [20.2, 81.2, 101.7], "LDA": [20.3, 55.6, 60.1], "HSE06": [19.3, 78.4, 93.2]}, "mean_optical_permittivity": {"r²SCAN+rVV10": 4.92, "r²SCAN": 4.89, "PBEsol": 5.39, "LDA": 5.43, "HSE06": 4.57}, "Hill_bulk_and_shear_moduli_GPa": {"r²SCAN+rVV10": [175, 59]}, "gap_eV": {"r²SCAN+rVV10": 2.73, "r²SCAN": 2.82, "PBEsol": 2.02, "LDA": 1.71, "HSE06": 4.43}, "lattice_constants_A": {"r²SCAN+rVV10": [5.176, 5.068, 5.068], "r²SCAN": [5.203, 5.081, 5.081], "PBEsol": [5.163, 5.061, 5.061], "LDA": [5.096, 5.019, 5.019], "HSE06": [5.186, 5.073, 5.072]}, "share_of_Hf_and_Zr_with_eight_bonds_of_those_that_vacancies_allow": {"r²SCAN+rVV10": 1.0, "r²SCAN": 0.96, "PBEsol": 1.0, "LDA": 1.0, "HSE06": 1.0}, "what_explains_them_in_r²SCAN+rVV10": {"volume_per_cation_site_A3": 33.23, "density_g_per_cm3": 8.12, "by_element": {"Mn": {"coordination": 5.2, "bond_A": 2.153, "bader_charge_e": 1.52, "mean_born_charge_e": 2.53, "shift_against_O_pm_per_MV_per_cm": 4.39}, "Hf": {"coordination": 6.6, "bond_A": 2.135, "bader_charge_e": 2.73, "mean_born_charge_e": 5.28, "shift_against_O_pm_per_MV_per_cm": 3.02}, "Zr": {"coordination": 6.7, "bond_A": 2.155, "bader_charge_e": 2.7, "mean_born_charge_e": 5.39, "shift_against_O_pm_per_MV_per_cm": 3.03}, "O": {"coordination": 3.3, "bond_A": 2.145, "bader_charge_e": -1.36, "mean_born_charge_e": -2.67}}, "largest_shear_stress_that_the_held_shape_leaves_GPa": 0.2, "anions'_mean_tetragonal_shift_along_a_b_c_A": [0.25, 0.01, 0.0], "moment_muB": 5.0, "vacancies'_and_guest_anions'_sites": [{"what": "anion vacancy", "bonded_sites": ["Hf", "Hf", "Mn", "Zr"], "nearest_dopant_A": 2.1}], "effective_polar_frequency_per_cm": 176, "ions'_part_of_the_permittivity_33": {"linear": 73.5, "between fields of ±1 MV/cm": 73.9}}}, "monoclinic (P2₁/c)": {"mean_static_permittivity": {"r²SCAN+rVV10": 18.3, "r²SCAN": 18.7, "PBEsol": 19.3, "LDA": 18.3, "HSE06": 18.0}, "static_permittivity's_principal_values": {"r²SCAN+rVV10": [15.2, 19.2, 20.5], "r²SCAN": [15.7, 19.5, 20.9], "PBEsol": [16.2, 20.1, 21.7], "LDA": [15.3, 19.1, 20.6], "HSE06": [15.3, 18.6, 19.9]}, "mean_optical_permittivity": {"r²SCAN+rVV10": 4.72, "r²SCAN": 4.68, "PBEsol": 5.13, "LDA": 5.16, "HSE06": 4.36}, "Hill_bulk_and_shear_moduli_GPa": {"r²SCAN+rVV10": [184, 94]}, "gap_eV": {"r²SCAN+rVV10": 2.27, "r²SCAN": 2.41, "PBEsol": 1.56, "LDA": 1.17, "HSE06": 4.09}, "lattice_constants_A": {"r²SCAN+rVV10": [5.282, 5.116, 5.201], "r²SCAN": [5.315, 5.139, 5.198], "PBEsol": [5.287, 5.118, 5.187], "LDA": [5.234, 5.073, 5.153], "HSE06": [5.313, 5.143, 5.183]}, "what_explains_them_in_r²SCAN+rVV10": {"angles_deg": [90.0, 90.0, 99.3], "volume_per_cation_site_A3": 34.67, "density_g_per_cm3": 7.783, "by_element": {"Mn": {"coordination": 5.7, "bond_A": 2.167, "bader_charge_e": 1.51, "mean_born_charge_e": 2.42, "shift_against_O_pm_per_MV_per_cm": 0.57}, "Hf": {"coordination": 6.7, "bond_A": 2.124, "bader_charge_e": 2.72, "mean_born_charge_e": 5.16, "shift_against_O_pm_per_MV_per_cm": 0.52}, "Zr": {"coordination": 6.6, "bond_A": 2.137, "bader_charge_e": 2.68, "mean_born_charge_e": 5.24, "shift_against_O_pm_per_MV_per_cm": 0.54}, "O": {"coordination": 3.4, "bond_A": 2.133, "bader_charge_e": -1.35, "mean_born_charge_e": -2.6}}, "largest_shear_stress_that_the_held_shape_leaves_GPa": 0.3, "moment_muB": 5.0, "vacancies'_and_guest_anions'_sites": [{"what": "anion vacancy", "bonded_sites": ["Hf", "Mn", "Zr"], "nearest_dopant_A": 2.1}], "effective_polar_frequency_per_cm": 347, "ions'_part_of_the_permittivity_33": {"linear": 14.3, "between fields of ±1 MV/cm": 14.4}}}}, "changes": {"from": "Hf0.5Zr0.5O2, stress-free", "the polar phase's mean static permittivity": {"r²SCAN+rVV10": 0.0, "r²SCAN": 0.0, "PBEsol": 0.1, "LDA": 0.2, "HSE06": 0.0, "methods_agree_on_the_sign": "too close to tell"}, "the polar phase's e33, in C/m²": {"r²SCAN+rVV10": 0.17, "r²SCAN": 0.17, "PBEsol": 0.14, "LDA": 0.13, "HSE06": 0.19, "methods_agree_on_the_sign": "yes"}, "the polar phase's d33 with its plane clamped, in pm/V": {"r²SCAN+rVV10": 0.37, "r²SCAN": 0.37, "PBEsol": 0.3, "LDA": 0.28, "HSE06": 0.39, "methods_agree_on_the_sign": "yes"}, "the tetragonal phase's mean static permittivity": {"r²SCAN+rVV10": 0.2, "r²SCAN": -8.5, "PBEsol": 4.3, "LDA": -0.8, "HSE06": 0.7, "methods_agree_on_the_sign": "no"}, "the monoclinic phase's mean static permittivity": {"r²SCAN+rVV10": -0.2, "r²SCAN": -0.1, "PBEsol": -0.1, "LDA": -0.2, "HSE06": -0.1, "methods_agree_on_the_sign": "too close to tell"}}, "r²SCAN+rVV10_structure_of_the_polar_phase": {"cell_A": [[10.491, 0.0, 0.0], [0.0, 10.075, 0.0], [0.0, 0.0, 10.153]], "fractional_positions": {"Mn": "0.9757 0.9814 0.9888", "Hf": "0.9828 0.9904 0.5031; 0.0153 0.7609 0.2500; 0.9826 0.4951 0.5026; 0.0154 0.2578 0.7475; 0.7333 0.7596 0.5003; 0.7321 0.2574 0.5002; 0.5167 0.7586 0.7495; 0.5157 0.7601 0.2513; 0.4887 0.4944 0.9983; 0.4833 0.4920 0.4980; 0.5182 0.2592 0.7486; 0.2627 0.9886 0.2519; 0.2318 0.7606 0.0021; 0.2325 0.7594 0.5007; 0.2514 0.2625 0.9881", "Zr": "0.0144 0.7605 0.7534; 0.9859 0.4876 0.9988; 0.0097 0.2637 0.2656; 0.7673 0.9913 0.7502; 0.7706 0.9897 0.2480; 0.7354 0.7588 0.0021; 0.7657 0.4906 0.7513; 0.7651 0.4940 0.2492; 0.7371 0.2543 0.0016; 0.4831 0.9896 0.0010; 0.4831 0.9898 0.5011; 0.5163 0.2576 0.2503; 0.2624 0.9883 0.7549; 0.2654 0.4961 0.7467; 0.2649 0.4930 0.2454; 0.2356 0.2574 0.4990", "O": "0.8631 0.8499 0.8710; 0.8823 0.8536 0.6231; 0.8679 0.8556 0.3769; 0.8768 0.8430 0.1286; 0.9355 0.5861 0.8195; 0.8164 0.5906 0.5693; 0.9337 0.5902 0.3211; 0.8152 0.5835 0.0648; 0.8692 0.3505 0.8750; 0.8829 0.3549 0.6242; 0.8649 0.3569 0.3782; 0.8886 0.3535 0.1275; 0.9324 0.0895 0.8047; 0.8136 0.0878 0.5639; 0.9360 0.0890 0.3228; 0.8314 0.0949 0.0746; 0.6139 0.8938 0.8757; 0.6323 0.8926 0.6251; 0.6163 0.8934 0.3756; 0.6315 0.8960 0.1257; 0.6820 0.6588 0.8184; 0.5661 0.6594 0.5683; 0.6830 0.6611 0.3200; 0.5661 0.6598 0.0734; 0.6175 0.3939 0.8744; 0.6331 0.3937 0.6241; 0.6155 0.3943 0.3754; 0.6362 0.3927 0.1240; 0.6810 0.1589 0.8208; 0.5657 0.1594 0.5708; 0.6847 0.1604 0.3194; 0.5670 0.1572 0.0704; 0.3666 0.8536 0.8764; 0.3814 0.8540 0.6266; 0.3659 0.8536 0.3757; 0.3825 0.8550 0.1261; 0.4350 0.5911 0.8191; 0.3173 0.5907 0.5673; 0.4328 0.5891 0.3169; 0.3155 0.5861 0.0653; 0.3722 0.3589 0.8692; 0.3853 0.3553 0.6217; 0.3643 0.3568 0.3706; 0.3896 0.3567 0.1190; 0.4280 0.0955 0.8248; 0.3147 0.0894 0.5720; 0.4312 0.0893 0.3199; 0.3040 0.0903 0.0713; 0.1183 0.8911 0.8779; 0.1314 0.8951 0.6261; 0.1160 0.8943 0.3784; 0.1353 0.8884 0.1308; 0.1832 0.6598 0.8225; 0.0685 0.6593 0.5718; 0.1844 0.6594 0.3220; 0.0713 0.6489 0.0780; 0.1214 0.3934 0.8744; 0.1335 0.3940 0.6234; 0.1146 0.3986 0.3749; 0.1338 0.3580 0.1211; 0.1779 0.1580 0.8281; 0.0655 0.1617 0.5667; 0.1793 0.1584 0.3168"}}, "run_times": ["one phase's search with PET-MAD, and its r²SCAN+rVV10 relaxations in our DFT code, 6 runs (95 atoms): 816 to 3,426 s each on 8 vCPUs (AMD EPYC, Intel Xeon).", "r²SCAN+rVV10 relaxations and responses to fields and strains, for 3 phases, in our DFT code (95 atoms): 9,614 s on 16 vCPUs (AMD EPYC).", "the phases relaxed again in r²SCAN, in our DFT code, with steps from PET-MAD (95 atoms): 729 s on 8 vCPUs (AMD EPYC).", "r²SCAN relaxations and responses to fields and strains, for 3 phases, in our DFT code (95 atoms): 5,316 s on 16 vCPUs (AMD EPYC).", "the phases relaxed again in PBEsol, in our DFT code, with steps from PET-MAD (95 atoms): 323 s on 8 vCPUs (AMD EPYC).", "PBEsol relaxations and responses to fields and strains, for 3 phases, in our DFT code (95 atoms): 3,573 s on 16 vCPUs (AMD EPYC).", "the phases relaxed again in LDA, in our DFT code, with steps from PET-MAD (95 atoms): 340 s on 8 vCPUs (AMD EPYC).", "LDA relaxations and responses to fields and strains, for 3 phases, in our DFT code (95 atoms): 4,260 s on 16 vCPUs (AMD EPYC).", "HSE06 relaxations and responses to fields and strains, for 3 phases, in our DFT code (95 atoms): 901 s on one H200."]}